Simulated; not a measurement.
{"formula": "ScGaS3", "space_group": "Pnma", "property": "Seebeck coefficient against doping and temperature", "of": {"carriers": "holes"}, "method": {"name": "Boltzmann equation at a constant relaxation time, on HSE06's bands with spin–orbit coupling, as our own script fitted them to its levels and r²SCAN's", "program": "The DFT code and BoltzTraP2 26.3.1", "known_error": "In our only tests with gaps over 1 eV in r²SCAN, on three oxides and TiCoSb, whose gaps reach 2.2 eV, it fell short of all 14 measured coefficients, typically by a third. Our checks add no k-points between the lines that a note describes, so a value can occasionally be off by several times what they show, above all where many bands cross near an edge, as in a supercell."}, "notes": ["Each mass is that of one parabolic band with as many holes and the same conductivity or Seebeck coefficient.", "The values without an axis are for grains of all orientations side by side.", "While one sign of carrier conducts, the coefficient depends on how the relaxation time changes with energy, and not on its length. The second set of values has scattering in proportion to the density of states, which in doped crystals missed measurements by more, nearly always falling short, and sometimes had the wrong sign.", "Doping only moves the Fermi level in the static crystal's bands, which is crude at 10²¹ per cm³. Phonon drag and polarons are left out, and whether the crystal can be so doped or so heated isn't calculated.", "The remaining notes are on the crystal's structure and ground state.", "The gap in r²SCAN is typically 20 to 30% too narrow, by our tests."], "caution": "Some of these results are doubtful; see the notes after them.", "structure": {"cell": {"a": 10.079, "b": 3.709, "c": 12.347}, "sites": [["Sc", "4c", 0.103, 0.25, 0.1149], ["Ga", "4c", 0.2689, 0.25, 0.7997], ["S", "4c", 0.0817, 0.25, 0.9017], ["S", "4c", 0.0995, 0.25, 0.3269], ["S", "4c", 0.2278, 0.25, 0.6181]], "relaxed_in": "r²SCAN", "starting_structure": "a guess, made by putting other elements into another crystal's structure, and relaxing or resizing it with learned potentials"}, "values": {"net_doping_per_cm3": [1e+18, 1e+19, 1e+20, 1e+21], "seebeck_coefficient_microvolt_per_K": {"300 K": [569, 374, 202, 87], "600 K": [702, 504, 312, 140], "900 K": [757, 558, 362, 174]}, "seebeck_coefficient_with_scattering_by_density_of_states_microvolt_per_K": {"300 K": [478, 282, 106, 54], "600 K": [606, 409, 222, 98], "900 K": [686, 488, 295, 136]}, "seebeck_coefficient_by_axis_microvolt_per_K": {"a": {"300 K": [604, 409, 237, 103], "600 K": [728, 530, 335, 148], "900 K": [764, 565, 367, 168]}, "b": {"300 K": [560, 365, 193, 82], "600 K": [693, 495, 303, 136], "900 K": [752, 554, 358, 173]}, "c": {"300 K": [583, 387, 211, 84], "600 K": [710, 512, 319, 150], "900 K": [769, 570, 374, 188]}}, "conductivity_over_relaxation_time_1e18_per_ohm_m_s": {"300 K": [0.022, 0.22, 2.0, 16], "600 K": [0.017, 0.17, 1.7, 15], "900 K": [0.015, 0.15, 1.5, 14]}, "conductivity_over_relaxation_time_by_axis_1e18_per_ohm_m_s": {"a": {"300 K": [0.01, 0.1, 1.0, 11], "600 K": [0.011, 0.11, 1.1, 11], "900 K": [0.01, 0.1, 1.0, 9.7]}, "b": {"300 K": [0.05, 0.49, 4.3, 31], "600 K": [0.035, 0.35, 3.4, 29], "900 K": [0.03, 0.3, 3.0, 27]}, "c": {"300 K": [0.007, 0.069, 0.66, 5.3], "600 K": [0.0058, 0.058, 0.57, 5.1], "900 K": [0.0053, 0.053, 0.53, 5.0]}}, "fermi_level_below_the_valence_band_top_eV": {"300 K": [-0.1, -0.04, 0.03, 0.14], "600 K": [-0.28, -0.16, -0.04, 0.12], "900 K": [-0.48, -0.3, -0.12, 0.09]}, "conductivity_mass_in_electron_masses": {"300 K": [1.3, 1.3, 1.4, 1.8], "600 K": [1.6, 1.6, 1.7, 1.9], "900 K": [1.9, 1.9, 1.9, 2.0]}, "seebeck_mass_in_electron_masses": {"300 K": [1.8, 1.8, 2.1, 3.1], "600 K": [2.5, 2.5, 2.6, 2.8], "900 K": [2.6, 2.6, 2.6, 2.5]}, "highest_power_factor_over_relaxation_time_1e10_W_per_m_K2_s": {"300 K": 13, "600 K": 29, "900 K": 42}, "doping_at_that_power_factor_per_cm3": {"300 K": 6e+20, "600 K": 8e+20, "900 K": 1e+21}, "seebeck_coefficient_at_that_power_factor_microvolt_per_K": {"300 K": 111, "600 K": 154, "900 K": 174}, "gap_of_these_bands_eV": 3.01}, "ground_state": {"method": "r²SCAN", "program": "dft", "energy_above_hull_meV_per_atom": 3, "magnetic_order": "none"}, "notes_on_the_results": {"notes": ["The bands are r²SCAN's, corrected by a fit to HSE06's own levels at 38 k-points. Near the edges the fit misses a point that is left out of it by about 3 meV, on average.", "The bands have a gap of 3.01 eV, against a gap of 2.28 eV in r²SCAN with spin–orbit coupling.", "The sums count the calculated bands' states within 1.2 eV of the band edges, with BoltzTraP2's limit on the Fermi function's argument (fd._FD_XMAX) set to 60. For the second set, our script finds the mean squared velocity at each energy in bins of 0.005 meV, on up to eight randomly shifted k-meshes.", "BoltzTraP2 interpolated the bands from 657 k-points that symmetry leaves distinct, and misses further points near the edges by about 2 meV. The crystal's lattice planes lie up to 12.3 Å apart, so each k-point near a band edge was put on a line of 16 across the zone, at right angles to those planes. As a check, the sums were repeated with lines of half as many, and with a Fourier series that is smoother from one line to the next, each time with other random shifts. That changes the given tables of Seebeck coefficients and conductivities by 5% or less, with a coefficient's size taken as at least 86 μV/K and at most 500.", "The highest power factor is sought among the dopings of 10¹⁷ to 10²¹ per cm³ that give the coefficient the carriers' own sign, and leave the Fermi level within 0.5 eV of the gap. At 900 K it is still rising at one of those limits."]}, "run_times": {"this_property": ["r²SCAN+SOC single point with band energies, 6 runs (20 atoms, 20 k-points): from 8 s (bands at 8 k-points) to 71 s (bands at 51 k-points) on 16 vCPUs, summing to 2.8 min.", "Gaussian-process model of a hybrid's correction to the bands, 3 runs: 1 to 3 s each on 4 vCPUs (Intel Xeon), summing to 6 s.", "HSE06+SOC single point with band energies, 4 runs (20 atoms, 12 k-points, light settings): from 53 s (bands at 6 k-points) to 3.6 min (bands at 9 k-points) on 32 vCPUs, summing to 7.9 min.", "r²SCAN+SOC single point with band energies, 6 runs (20 atoms, 20 k-points): from 1.9 min to 5.8 min (both of those: bands at 83 k-points) on 16 vCPUs (Intel Xeon), summing to 17 min.", "BoltzTraP2, band interpolation and Boltzmann transport, 3 runs (20 atoms, 20 bands): from 21 s (346 irreducible k-points) to 35 s (657 irreducible k-points) on 4 vCPUs (AMD EPYC), summing to 83 s.", "Together these used 9.5 vCPU-hours."]}}